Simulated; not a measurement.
{"formula": "BaInF5", "space_group": "P2_12_12_1", "property": "spin–orbit splittings at the band edges", "method": {"name": "r²SCAN with spin–orbit coupling", "program": "dft", "known_error": "In our tests on 11 semiconductors with no atom heavier than tellurium, r²SCAN's split-off energies were typically 5% under the measured ones (in Carrier and Wei, arXiv:cond-mat/0403409), while its gaps are usually too narrow, and its spin splittings have had only one test against measurement (Sakano et al., arXiv:1205.3005)."}, "notes": ["The bands, and so the gap, were made self-consistent with spin–orbit coupling, with no atom moved.", "Coordinates of k are in the reciprocal axes of the conventional cell.", "The remaining notes are on the crystal's structure and ground state.", "The gap of a halide in r²SCAN is typically 25 to 35% too narrow, by our tests."], "caution": "The crystal's structure or ground state is in some doubt; see the notes after the results.", "values": {"r²SCAN_gap_without_the_coupling_eV": 5.15, "r²SCAN_gap_with_the_coupling_eV": 5.13, "valence_top_at": "zone-boundary point k = (0, 0, 0.5)", "conduction_bottom_at": "Γ", "valence_spin_splitting_meV": 0, "valence_spin_splitting_coefficient_α_eV_Å": "under 0.05", "conduction_spin_splitting_meV": 0, "conduction_spin_splitting_coefficient_α_eV_Å": "under 0.05"}, "structure": {"cell": {"a": 4.684, "b": 5.471, "c": 15.554}, "sites": [["Ba", "4a", 0.251, 0.0036, 0.3264], ["In", "4a", 0.1946, 1.005, 0.5707], ["F", "4a", -0.0281, 0.175, 0.47], ["F", "4a", 0.0422, 0.1581, 0.9789], ["F", "4a", 0.2074, 0.5067, 0.865], ["F", "4a", 0.2469, 0.7568, 0.1788], ["F", "4a", 0.2272, 0.2481, 0.1698]], "relaxed_in": "r²SCAN", "starting_structure": "a guess, made by putting other elements into another crystal's structure, and relaxing or resizing it with learned potentials"}, "ground_state": {"method": "r²SCAN", "program": "dft", "energy_above_hull_meV_per_atom": 36, "magnetic_order": "none"}, "notes_on_the_results": {"notes": ["Without the coupling, neither edge is a threefold level that lies clear of the other bands, so no split-off energy is given.", "Spins at the valence edge: the band's two branches lie within 1 meV of each other. Near the zone-boundary point k = (0, 0, 0.5) they have no splitting that is linear in k, or one with a coefficient under 0.05 eV Å. The fit gives about 0.018, which is too small to be resolved here.", "Spins at the conduction edge: the band's two branches lie within 1 meV of each other. Near Γ they have no splitting that is linear in k, or one with a coefficient under 0.05 eV Å. The fit gives about 0.008, which is too small to be resolved here.", "The remaining notes are on the crystal's structure and ground state.", "The crystal's relaxation moved far from the starting structure.", "Another structure of this formula, one from the Materials Project in space group P2_1/c, lies 15 meV per atom below the crystal."]}, "run_times": {"this_property": ["r²SCAN+SOC single point with band energies (28 atoms, 24 k-points, with a search for the band edges over many further k-points): 80 s on 16 vCPUs (AMD EPYC)."]}}